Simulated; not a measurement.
{"formula": "Zr2NiPtSn2", "space_group": "Pm", "property": "orbital make-up of the electronic states", "method": {"name": "r²SCAN, with Löwdin's projections of the states", "program": "our DFT code", "known_error": "In our tests on 61 crystals, our DFT code and VASP agreed within 0.05 eV on a centre and 1 point on a share nine times in ten, but another choice of orbitals often changes a share by 10 to 60% of itself, and typically moves a centre by 0.1 eV, or by 0.3 for an early metal's d and 0.7 for a metal's p."}, "notes": ["Our DFT code projects the states on free atoms' orbitals, made orthogonal by Löwdin's method, and our own script averages over energy, so counts and shares are approximate.", "A shell's centre is the mean energy of the middle 80% of its filled states, over all its element's atoms, and its marks are the means around their 10% and 90% points. Its count includes its share of the bonds, so a formally empty shell has one too.", "Energies are from the valence-band top, and states are counted down to −12 eV, or −17 for Zr 4d, Sn 5s and Sn 5p. A shell may have gaps between its marks, so its centre is a mean and needn't be a level. Weight in a distant band can pull a mark far out, and the centre too.", "The shares of the highest filled and the lowest empty state are means over any states that are degenerate with them. Those within 0.3 eV can differ, since a flatter band nearby can outweigh that state.", "The rest of the states lies in shells that aren't named, such as most elements' outer s, or in no orbital, as between the atoms. Most metals' empty p shells aren't projected on, so their neighbours' counts and shares take in part of that weight.", "These states are calculated without spin–orbit coupling, which would split Pt 5d and Sn 5p.", "The remaining notes are on the crystal's structure and ground state.", "In an intermetallic compound, boride, carbide or silicide of a transition metal, the gap in r²SCAN can be too wide as well as too narrow.", "With spin–orbit coupling a gap in r²SCAN is usually too narrow, so it needn't be nearer the real one than the gap without."], "caution": "The crystal's structure or ground state is in some doubt; see the notes after the results.", "structure": {"cell": {"a": 7.669, "b": 4.42, "c": 14.658, "beta": 99.88}, "sites": [["Zr", "1a", 0, 0, 0], ["Zr", "1a", 0.2429, 0, 0.7506], ["Zr", "1a", 0.492, 0, 0.5022], ["Zr", "1a", 0.7466, 0, 0.2437], ["Zr", "1b", 0.0049, 0.5, 0.5034], ["Zr", "1b", 0.2458, 0.5, 0.2438], ["Zr", "1b", 0.5006, 0.5, 0.0035], ["Zr", "1b", 0.7575, 0.5, 0.755], ["Ni", "1a", 0.1857, 0, 0.5648], ["Ni", "1a", 0.687, 0, 0.0615], ["Ni", "1a", 0.939, 0, 0.8153], ["Ni", "1b", 0.1859, 0.5, 0.061], ["Pt", "1a", 0.4339, 0, 0.3102], ["Pt", "1b", 0.437, 0.5, 0.8147], ["Pt", "1b", 0.6868, 0.5, 0.5653], ["Pt", "1b", 0.9359, 0.5, 0.3106], ["Sn", "1a", 0.1235, 0, 0.3798], ["Sn", "1a", 0.3708, 0, 0.1183], ["Sn", "1a", 0.6337, 0, 0.8793], ["Sn", "1a", 0.8821, 0, 0.6299], ["Sn", "1b", 0.1192, 0.5, 0.8786], ["Sn", "1b", 0.3659, 0.5, 0.6251], ["Sn", "1b", 0.6239, 0.5, 0.3754], ["Sn", "1b", 0.8729, 0.5, 0.1182]], "relaxed_in": "r²SCAN", "starting_structure": "a calculated one from the Open Quantum Materials Database"}, "values": {"filled_shells": {"Zr 4d": {"electrons_per_atom": 3.0, "centre_eV": -2.1, "lower_mark_eV": -5.5, "upper_mark_eV": -0.5}, "Ni 3d": {"electrons_per_atom": 8.8, "centre_eV": -2.05, "lower_mark_eV": -2.8, "upper_mark_eV": -1.1}, "Pt 5d": {"electrons_per_atom": 8.9, "centre_eV": -3.9, "lower_mark_eV": -5.0, "upper_mark_eV": -2.4}, "Sn 5s": {"electrons_per_atom": 1.4, "centre_eV": -7.7, "lower_mark_eV": -8.9, "upper_mark_eV": -3.4}, "Sn 5p": {"electrons_per_atom": 3.1, "centre_eV": -2.59, "lower_mark_eV": -5.0, "upper_mark_eV": -0.7}}, "shares_within_0.3_eV_of_the_valence_band_top_percent": {"Zr 4d": 74, "Sn 5p": 15, "Ni 3d": 3, "Pt 5d": 2, "the rest": 6}, "shares_within_0.3_eV_of_the_conduction_band_bottom_percent": {"Zr 4d": 46, "Ni 3d": 24, "Sn 5p": 19, "Pt 5d": 8, "the rest": 3}, "shares_of_the_highest_filled_state_percent": {"Zr 4d": 81, "Sn 5p": 8, "Ni 3d": 2, "Pt 5d": 1, "the rest": 7}, "shares_of_the_lowest_empty_state_percent": {"Zr 4d": 42, "Ni 3d": 27, "Sn 5p": 19, "Pt 5d": 9, "the rest": 2}}, "ground_state": {"method": "r²SCAN", "program": "our DFT code", "energy_above_hull_meV_per_atom": 16, "magnetic_order": "none"}, "notes_on_the_results": {"notes": ["The remaining notes are on the crystal's structure and ground state.", "The ground state's band edges weren't searched for again with spin–orbit coupling, so its gap with that may be too wide."]}, "run_times": {"this_property": ["Our DFT code, r²SCAN single point with density of states (24 atoms, 84 k-points, 416-point k-mesh for the density of states): 3.2 min on 16 vCPUs (AMD EPYC)."]}}